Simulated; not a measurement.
{"formula": "KV3O8", "space_group": "P2_1/m", "property": "band gap under pressure", "method": {"name": "r²SCAN, from cells of slightly less and more volume with the shape and atoms relaxed, at 0 K", "program": "dft", "known_error": "In our tests of r²SCAN on nine mostly stiff crystals without moments, the gap's dE/d ln V was on average 1.0 eV from the measured one and its dE/dP 7 meV per GPa, though a soft crystal's error per GPa can be many times that."}, "notes": ["The remaining notes are on the crystal's structure and ground state.", "In our tests on thirteen oxides of pentavalent V, the gap in r²SCAN was from 13% narrower than the measured one to 30% wider, and more often wider."], "caution": "Some of these results are doubtful; see the notes after them.", "values": {"gap_slope_with_pressure_meV_per_GPa": 15.2, "gap_slope_with_log_volume_eV": -0.37, "least_direct_gap_slope_with_log_volume_eV": -0.19, "hydrostatic_bulk_modulus_GPa": 24.5}, "structure": {"cell": {"a": 5.001, "b": 8.396, "c": 7.702, "beta": 98.37}, "sites": [["K", "2e", 0.0387, 0.25, 0.4395], ["V", "2e", 0.0735, 0.25, 0.9268], ["V", "4f", 0.4463, 0.5543, 0.1879], ["O", "2e", 0.4068, 0.25, 0.739], ["O", "2e", 0.8901, 0.25, 0.0789], ["O", "4f", 0.1226, 0.6003, 0.2319], ["O", "4f", 0.3179, 0.0877, 0.9942], ["O", "4f", 0.4205, 0.5652, 0.6638]], "relaxed_in": "r²SCAN", "starting_structure": "a calculated one from the Materials Project"}, "ground_state": {"method": "r²SCAN", "program": "dft", "energy_above_hull_meV_per_atom": 0, "band_gap_eV": 2.31, "magnetic_order": "none"}, "notes_on_the_results": {"notes": ["With 2% less and more volume (steps of 0.02 in ln V), and the shape and atoms relaxed, the pressure changes by +0.55 and −0.43 GPa, which is a bulk modulus of 24.5 GPa. Each 1% of volume changes a by 0.18%, b by 0.38% and c by 0.53%, and the angles too.", "The r²SCAN gap changes by +7 meV when squeezed and by −8 meV when stretched, so dE/d ln V is −0.37 eV and dE/dP is 15.2 meV per GPa.", "The least direct gap changes by +2 meV when squeezed and by −5 meV when stretched, so its dE/d ln V is −0.19 eV and its dE/dP is 7.6 meV per GPa. The two sides differ, so that slope is rough.", "A slope of under 1 eV in the volume is within the method's error, so even its sign is unsure."]}, "run_times": {"this_property": ["r²SCAN relaxation in a fixed cell, 9 runs (24 atoms, 144 k-points): from 23 s (4 steps) to 36 s (6 steps) on 16 vCPUs (AMD EPYC), summing to 4.2 min.", "r²SCAN single point with band energies, 3 runs (24 atoms, 36 k-points, bands at 56 k-points): 9 to 11 s each on 16 vCPUs (AMD EPYC), summing to 29 s.", "Together these used 75 vCPU-minutes."]}}